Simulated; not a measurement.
{"formula": "MnNi6Pt5", "space_group": "Cmmm", "property": "magnetic ground state among collinear orders", "method": {"name": "r²SCAN", "program": "dft", "known_error": "On metals of V to Ni other than oxides and halides in our tests, it told rightly whether a magnet has a net moment or is an antiferromagnet in 82 of 96, made strong magnets' net moments 14% too large on average, and gave moments to 13 of 22 that have no magnetic order. Its competing phases and elements may have used any of our builds. Put on one zero, their energies agreed within 0.13 meV per atom in nine of ten, but about one magnetic run in fifty ended in another state."}, "notes": ["The moments are spins alone, and a site's is that within a sphere whose radius is about 0.4 of its atom's shortest bond.", "A label such as Ni1 counts that element's sites, in the structure's order.", "The values with spin–orbit coupling rest on a further run, with no atom moved and the spins started along c. All the others leave it out.", "Moments that are too large can reverse the polarisation's sign, as they do in iron.", "In our tests r²SCAN made most magnetic metals' net moments too large, a few by over half. A weak moment can be several times too large, and even a large one may not be real."], "caution": "Some of these results are doubtful; see the notes after them.", "values": {"magnetic_order": "ferromagnetic", "kind_of_order_is_decided_in_this_method": true, "net_moment_μB_per_formula_unit": 10.65, "magnetisation_T": 0.8, "site_moments_μB": {"Mn": 3.79, "Ni1": 0.96, "Ni2": 0.94, "Pt1": 0.32, "Pt2": 0.3, "Pt3": 0.33}, "spin_polarisation_at_fermi_level_percent": -61, "with_spin_orbit": {"sizes_of_spin_moments_μB": {"Mn": 3.79, "Ni": 0.9, "Pt": 0.3}, "net_spin_moment_μB_per_formula_unit": 10.29}, "without_it_on_the_same_k_points": {"sizes_of_spin_moments_μB": {"Mn": 3.79, "Ni": 0.91, "Pt": 0.31}, "net_spin_moment_μB_per_formula_unit": 10.41}, "list_of_orders": [{"order": "parallel spins", "energy_meV_per_magnetic_atom": 0}, {"order": "spins opposed in none of the Mn–Mn pairs at 3.78 Å, none at 5.98 Å and half at 7.27 Å", "energy_meV_per_magnetic_atom": 13.0}, {"order": "spins opposed in none of the Mn–Mn pairs at 3.78 Å, none at 5.98 Å and all at 7.27 Å", "energy_meV_per_magnetic_atom": 27}, {"order": "spins opposed in none of the Mn–Mn pairs at 3.78 Å, all at 5.98 Å and none at 7.27 Å", "energy_meV_per_magnetic_atom": 47}, {"order": "spins opposed in all of the Mn–Mn pairs at 3.78 Å, half at 5.98 Å and none at 7.27 Å", "energy_meV_per_magnetic_atom": 51}]}, "structure": {"cell": {"a": 3.776, "b": 11.347, "c": 7.278}, "sites": [["Mn", "2a", 0, 0, 0], ["Ni", "4l", 0, 0.5, 0.251], ["Ni", "8n", 0, 0.1662, 0.2487], ["Pt", "2d", 0, 0, 0.5], ["Pt", "4i", 0, 0.3379, 0], ["Pt", "4j", 0, 0.334, 0.5]], "relaxed_in": "r²SCAN", "starting_structure": "a calculated one from the Alexandria database"}, "ground_state": {"method": "r²SCAN", "program": "dft", "energy_above_hull_meV_per_atom": 45}, "notes_on_the_results": {"notes": ["By their coarse meshes of k-points, the list's energies can be several meV off.", "The polarisation is averaged over about 0.1 eV, and is negative since it favours the minority spin.", "This is the lowest state found from eight collinear starts. The list's distances and energies, per Mn or Ni atom, are from rougher runs with fewer k-points, on the structure relaxed from parallel spins. With the two compared states relaxed and with the full k-points, the best other state of short period (spins opposed in none of the pairs at 3.78 Å, none at 5.98 Å and all at 7.27 Å) lies 25 meV per Mn or Ni atom higher. An order that turns over less often, as with two layers up and two down, or unevenly, as with one spin in four, lies closer to parallel spins, at +11.5 meV per Mn or Ni atom with the full k-points, but isn't counted as the best other state. The list leaves out further states, from +57 up."]}}